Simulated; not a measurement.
{"formula": "CaPt2AlGe", "space_group": "P4/nmm", "property": "optical response and colour of a metal", "method": {"name": "r²SCAN", "program": "dft", "known_error": "In our tests on 21 metals, its reflectance near 633 nm missed the measured one by 4 percentage points in the median, but by 19 to 28 in copper, TiN and AuAl₂, and in an earlier test by 38 in VN."}, "notes": ["The spectrum is that of independent particles, without local fields or spin–orbit coupling. The free electrons' damping isn't calculated, but taken as 0.1 eV. The transitions between bands are smeared by 0.1 eV, and their lifetimes, which would smooth peaks and dips, are left out.", "A reflectance is a flat surface's at normal incidence, and the colour is that of its mirror reflection in daylight. They and ε are means over polarisations. The film is free-standing and has that mean ε, and the sunlight is AM1.5G. The sphere is far smaller than the wavelength, and a value for a range is a mean over photon energy.", "The lowest plasmon is taken as the first energy at which ε₁ rises through zero with an ε₂ under 2, or under 5 if that zero is sharp. The strongest peak of energy loss can lie far higher. Over 8 eV ε₁ often grazes zero, so the plasmon can be many eV wide, and another zero could have counted. Its energy hasn't been tested against measurement."], "structure": {"origin_choice": 2, "cell": {"a": 4.137, "c": 10.807}, "sites": [["Ca", "2c", 0.25, 0.25, 0.2464], ["Pt", "2a", 0.75, 0.25, 0], ["Pt", "2c", 0.25, 0.25, 0.6349], ["Al", "2b", 0.75, 0.25, 0.5], ["Ge", "2c", 0.25, 0.25, 0.8654]], "relaxed_in": "r²SCAN", "starting_structure": "a calculated one from the Open Quantum Materials Database"}, "values": {"unscreened_plasma_energy_of_free_electrons_eV": 4.74, "least_unscreened_plasma_energy_over_polarisations_eV": 4.11, "polarisation_of_plasmon_and_onset": "across c", "lowest_plasmon_eV": 14.91, "interband_onset_eV": null, "reflectance_percent": {"450 nm": 42, "550 nm": 62, "633 nm": 67, "650 nm": 67}, "permittivity_at_633_nm": {"ε1": -10, "ε2": 12}, "interband_ε2": {"0.5 eV": 88, "0.75 eV": 53, "1 eV": 30, "1.25 eV": 21, "1.5 eV": 16, "2 eV": 11, "3 eV": 6.4, "5 eV": 6.8}, "plasmonic_quality_−ε1/ε2_at_633_nm": 0.85, "colour_CIELAB": {"L*": 83, "a*": -2, "b*": 18, "C*": 18}, "sunlight_absorbed_by_an_opaque_piece_percent": 35, "daylight_through_a_10_nm_film_percent": 42, "width_of_hyperbolic_range_eV": 0.0, "absorption_of_a_small_sphere_in_water_um2_per_um3": {"400 to 700 nm": 31, "700 to 1350 nm": 5.6}, "mean_interband_ε2_from_800_to_2500_nm": 38}, "ground_state": {"method": "r²SCAN", "program": "dft", "energy_above_hull_meV_per_atom": 41, "magnetic_order": "none"}, "notes_on_the_results": {"notes": ["The free electrons' plasma energy is 4.74 eV (5.0 across c and 4.1 along c). The plasmon is given for light polarised across c, where the crystal conducts best. That polarisation's ε₁ first rises through zero at 2.76 eV, but with an ε₂ of 7.1 that is too damped to count as a plasmon. The lowest zero that is sharp, or has little loss, is the plasmon at 14.91 eV. By axis, the lowest plasmons are: none under 8 eV (a zero at 2.76 eV is too damped) across c and 3.05 eV along c.", "Up to 8 eV, the mean ε₂ of the transitions between bands has a local peak of 8.5 at 3.9 eV. For light polarised across c, the ε₂ of the transitions between bands is already over 1 at 0.3 eV, the lowest energy that is looked at, so no onset is given. A clear window, in which it stays under 1 just above the plasmon, is looked for only where the plasmon lies under 5 eV.", "At 633 nm, by axis, ε is −7.1 + 13i across c and −16 + 9.1i along c. Depending on the polarisation, it reflects 60% across c and 80% along c, a contrast of 20 points.", "Between 0.5 and 5 eV, a small sphere of it in water absorbs with its most prominent peak at 2.68 eV, where its cross-section for each volume is 50 μm² per μm³ and ε is −3.8 + 3.6i for the polarisation that absorbs most. By 5 eV that cross-section has risen further, to 61. The sphere's plasmon needs ε₁ near −3.5 and a small ε₂.", "From 5.22 eV to 6.67 eV, ε₁ is negative for one polarisation and positive for another, and that is the widest of several such stretches. But to count as hyperbolic it has to be larger in size than ε₂ in both, and no such range is 0.05 eV wide. Within that stretch it comes nearest at 6.12 eV, where ε is 0.95 + 5.3i across c and −1.5 + 5.7i along c."]}, "run_times": {"this_property": ["r²SCAN single point with independent-particle optics (10 atoms, 324 k-points, 162-point k-mesh for the optics, 153 bands, k·p interpolation between the k-points): 92 s on 4 vCPUs (AMD EPYC)."]}}